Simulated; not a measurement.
{"formula": "Ca6Si3O11(OH)2", "space_group": "P-1", "property": "band gap under pressure", "method": {"name": "r²SCAN, from cells of slightly less and more volume with the shape and atoms relaxed, at 0 K", "program": "dft", "known_error": "In our tests of r²SCAN on nine mostly stiff crystals without moments, the gap's dE/d ln V was on average 1.0 eV from the measured one and its dE/dP 7 meV per GPa, though a soft crystal's error per GPa can be many times that."}, "notes": ["The remaining notes are on the crystal's structure and ground state.", "The gap in r²SCAN is typically 20 to 30% too narrow, by our tests."], "structure": {"cell": {"a": 6.815, "b": 6.923, "c": 12.852, "alpha": 90.95, "beta": 97.67, "gamma": 98.15}, "sites": [["Ca", "2i", 0.0636, 0.035, 0.3233], ["Ca", "2i", 0.0948, 0.4765, 0.7041], ["Ca", "2i", 0.1833, 0.8118, 0.1248], ["Ca", "2i", 0.3095, 0.7956, 0.5124], ["Ca", "2i", 0.3914, 0.4724, 0.2901], ["Ca", "2i", 0.4214, 0.8036, 0.899], ["H", "2i", 0.303, 0.9694, 0.7278], ["H", "2i", 0.434, 0.8859, 0.3238], ["Si", "2i", 0.1129, 0.2888, 0.0979], ["Si", "2i", 0.2155, 0.3006, 0.509], ["Si", "2i", 0.3105, 0.2824, 0.8841], ["O", "2i", 0.0222, 0.2171, 0.5659], ["O", "2i", 0.1101, 0.8102, 0.9473], ["O", "2i", 0.1173, 0.1824, 0.8038], ["O", "2i", 0.1156, 0.4907, 0.1641], ["O", "2i", 0.1416, 0.3718, 0.3911], ["O", "2i", 0.2437, 0.1547, 0.1776], ["O", "2i", 0.2471, 0.3329, 1], ["O", "2i", 0.2644, 0.8366, 0.7004], ["O", "2i", 0.3107, 0.7959, 0.3153], ["O", "2i", 0.3356, 0.4853, 0.5829], ["O", "2i", 0.3458, 0.1285, 0.4866], ["O", "2i", 0.3864, 0.4874, 0.8315], ["O", "2i", 0.4863, 0.147, 0.9092]], "relaxed_in": "r²SCAN", "starting_structure": "a measured one from the Crystallography Open Database"}, "values": {"gap_slope_with_pressure_meV_per_GPa": 70.8, "gap_slope_with_log_volume_eV": -6.54, "least_direct_gap_slope_with_log_volume_eV": -6.54, "hydrostatic_bulk_modulus_GPa": 92.4}, "ground_state": {"method": "r²SCAN", "program": "dft", "energy_above_hull_meV_per_atom": 0, "band_gap_eV": 5.27, "magnetic_order": "none"}, "notes_on_the_results": {"notes": ["With 2% less and more volume (steps of 0.02 in ln V), and the shape and atoms relaxed, the pressure changes by +1.92 and −1.78 GPa, which is a bulk modulus of 92.4 GPa. Each 1% of volume changes a by 0.33%, b by 0.40% and c by 0.27%, and the angles too.", "The r²SCAN gap changes by +131 meV when squeezed and by −130 meV when stretched, so dE/d ln V is −6.54 eV and dE/dP is 70.8 meV per GPa.", "The gap stays direct, so the least direct gap has nearly the same slope."]}, "run_times": {"this_property": ["r²SCAN relaxation in a fixed cell, 9 runs (48 atoms, 72 k-points): from 61 s (6 steps) to 4.9 min (7 steps) on 16 vCPUs, summing to 17 min.", "r²SCAN single point with band energies, 3 runs (48 atoms, 18 k-points, bands at 60 k-points): 26 to 55 s each on 16 vCPUs, summing to 2.0 min.", "Together these used 5.0 vCPU-hours."]}}